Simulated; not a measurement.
{"formula": "MgHg2CdS4", "space_group": "I-42m", "property": "electronic permittivity and Born charges", "method": {"name": "HSE06 perturbation theory, with the ions held, on the structure from r²SCAN+rVV10", "program": "dft", "known_error": "In our tests of HSE06 on 19 crystals without moments, the electronic permittivity was typically 2% from the measured one, and at worst 35% too low."}, "notes": ["The indices and the reflectance, at normal incidence, hold well below the gap and above the vibrations, and the polarisability is by Clausius and Mossotti's relation. A single permittivity is a mean over directions, and the single index and the reflectance follow from the mean electronic permittivity. The principal indices are listed lowest first, and the birefringence is their spread.", "Tensors have x along a and y in the plane of a and b, and a Born tensor is that of the atom at its site's listed position, with a row for each direction of the field.", "The structure's stability wasn't tested in HSE06.", "The values leave out spin–orbit coupling.", "The remaining notes are on the crystal's structure and ground state.", "Without spin–orbit coupling, a narrow gap in r²SCAN+rVV10 of a compound of Sb, Te, Hg or Tl can be too wide as well as too narrow."], "caution": "Some of these results are doubtful; see the notes after them.", "values": {"electronic_permittivity": 5.72, "refractive_index": 2.39, "principal_refractive_indices": [2.365, 2.405, 2.405], "birefringence": 0.041, "reflectance_below_the_gap": 0.168, "electronic_polarisability_Å3_per_formula_unit": 28.7, "electronic_permittivity_tensor": [[5.79, 0, 0], [0, 5.79, 0], [0, 0, 5.59]], "born_charges_e": [{"site": "Mg", "mean": 1.91, "tensor": [[1.84, 0, 0], [0, 1.84, 0], [0, 0, 2.04]]}, {"site": "Hg", "mean": 2.57, "tensor": [[2.68, -0.17, 0], [0.17, 2.68, 0], [0, 0, 2.35]]}, {"site": "Cd", "mean": 2.23, "tensor": [[2.13, 0, 0], [0, 2.13, 0], [0, 0, 2.43]]}, {"site": "S", "mean": -2.32, "tensor": [[-2.33, 0.24, -0.01], [0.24, -2.33, -0.01], [0.03, 0.03, -2.29]]}]}, "structure": {"cell": {"a": 5.839, "c": 11.551}, "sites": [["Mg", "2a", 0, 0, 0], ["Hg", "4d", 0, 0.5, 0.25], ["Cd", "2b", 0, 0, 0.5], ["S", "8i", 0.2431, 0.2431, 0.12]], "relaxed_in": "r²SCAN+rVV10", "starting_structure": "a calculated one from the Alexandria database"}, "ground_state": {"method": "r²SCAN+rVV10", "program": "dft", "energy_above_hull_meV_per_atom": 42, "magnetic_order": "none"}, "notes_on_the_results": {"notes": ["Where the gap without exact exchange is narrow or closed, as it is here, HSE06's electronic permittivity can be far off."]}, "run_times": {"this_property": ["HSE06 single point (8 atoms, 75 k-points): 17 s on 16 vCPUs (AMD EPYC).", "HSE06 DFPT permittivity and Born charges with their ground state (8 atoms, 75 k-points, 672-point k-mesh for the field's response in a reduced basis, 2×2×2 k-mesh for the exact exchange in that response): 58 min on 32 vCPUs (Intel Xeon).", "Together these used 31 vCPU-hours."]}}